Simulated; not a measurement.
{"formula": "NbIrSn", "space_group": "F-43m", "property": "relaxed structure and formation energy", "method": {"name": "r²SCAN", "program": "dft", "known_error": "On alloys and other crystals with few anions or none in our tests, it missed measured formation enthalpies by 0.05 eV per atom and volumes by 1.5% on average. Its competing phases and elements may have used one too. Put on one zero, their energies agreed within 0.13 meV per atom in nine of ten, but about one magnetic run in fifty ended in another state."}, "notes": ["A learned potential took the relaxation's first steps, and DFT finished it. No distortion of lower symmetry was looked for, except any that an order of spins or orbitals brings, so the crystal may be unstable against one.", "The values with spin–orbit coupling rest on a further run, with no atom moved. All the others leave it out.", "The hull is built from a list of measured and predicted phases of these elements, in the same method. Most of those were relaxed by a learned potential and then loosely by DFT, which in a few left the potential's cell as it was.", "In our tests the cohesive energies of 22 transition metals missed by 0.4 eV per atom on average, and a compound carries its elements' errors in proportion.", "The formation energy is relative to bcc Nb, fcc Ir and grey Sn.", "Our list of phases has no other structure of this formula, so none was compared.", "In an intermetallic compound, boride, carbide or silicide of a transition metal, the gap in r²SCAN can be too wide as well as too narrow."], "values": {"formation_energy_eV_per_atom": -0.651, "energy_above_hull_meV_per_atom": 0, "cohesive_energy_eV_per_atom": 6.26, "band_gap_eV": 0.87, "gap_is_direct": false, "least_direct_gap_eV": 1.35, "density_g_per_cm3": 11.24, "volume_Å3_per_atom": 19.88, "magnetic_order": "none", "formation_energy_with_spin_orbit_eV_per_atom": -0.647, "band_gap_with_spin_orbit_eV": 0.82, "least_direct_gap_with_spin_orbit_eV": 1.33, "dimensions_of_bonding": 3, "is_polar": false, "nearest_neighbours_Å": {"Ir–Sn": 2.69, "Nb–Ir": 2.69}, "neighbours": {"Nb": "4 Ir at 2.69 Å and 6 Sn at 3.10 Å", "Ir": "4 Nb at 2.69 Å and 4 Sn at 2.69 Å", "Sn": "4 Ir at 2.69 Å and 6 Nb at 3.10 Å"}, "lowest_mixture_of_other_formulas": [{"formula": "IrSn2", "space_group": "Fm-3m", "share_of_atoms": 0.5, "formation_energy_eV_per_atom": -0.298, "structure_is_from": "the Materials Project"}, {"formula": "Nb3Ir", "space_group": "Pm-3n", "share_of_atoms": 0.333, "formation_energy_eV_per_atom": -0.487, "structure_is_from": "the Materials Project"}, {"formula": "NbIr", "space_group": "Cmcm", "share_of_atoms": 0.167, "formation_energy_eV_per_atom": -0.59}], "energy_above_that_mixture_meV_per_atom": -241}, "structure": {"cell": {"a": 6.202}, "sites": [["Nb", "4a", 0, 0, 0], ["Ir", "4c", 0.25, 0.25, 0.25], ["Sn", "4b", 0.5, 0.5, 0.5]], "relaxed_in": "r²SCAN", "before_relaxation": {"source": "a calculated one from the Alexandria database", "space_group": "F-43m", "cell": {"a": 6.238}, "sites": [["Nb", "4a", 0, 0, 0], ["Ir", "4c", 0.25, 0.25, 0.25], ["Sn", "4b", 0.5, 0.5, 0.5]]}}, "notes_on_the_results": {"notes": ["The relaxed crystal is itself among the listed phases, one built by analogy with a form of NbCoSn.", "No moments survive from a start with parallel spins.", "The band gap is indirect, from L to X. The least direct gap lies at X."]}, "run_times": {"relaxation_and_ground_state": ["The learned potential PET-MAD, first guess at the structure, which DFT may not use (3 atoms): 9 s on 4 vCPUs (AMD EPYC).", "r²SCAN single point, 3 runs (3 atoms): from 4 s (6×6×6 k-mesh) to 7 s (6×6×6 k-mesh, spin-polarised) on 4 vCPUs (AMD EPYC), summing to 17 s.", "r²SCAN relaxation (3 atoms, 7×7×7 k-mesh, 3 steps): 6 s on 4 vCPUs (AMD EPYC).", "r²SCAN single point with band energies, 2 runs (3 atoms, 7×7×7 k-mesh): 5 s (bands at 9 k-points) and 6 s (bands at 74 k-points) on 4 vCPUs (AMD EPYC).", "r²SCAN+SOC single point with band energies (3 atoms, 6×6×6 k-mesh, bands at 9 k-points): 7 s on 4 vCPUs (AMD EPYC).", "Together these used 3.3 vCPU-minutes."]}}